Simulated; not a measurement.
{"formula": "Ru2MnAl", "space_group": "P4/mmm", "property": "Mössbauer parameters", "of": {"nucleus": "99Ru"}, "method": {"name": "r²SCAN", "program": "dft", "known_error": "In our tests its isomer shifts missed 11 measured ones by 0.06 mm/s on average, of a range of 1.9."}, "notes": ["The parameters are for atoms at rest. Velocities are for the γ ray of 89.4 keV. The coupling is eQVzz, for the excited level's tabulated quadrupole moment Q of +231 mb (Stone, IAEA, INDC(NDS)-0833, 2021).", "The hyperfine field rests on the calculated magnetic order, leaves out its orbital and dipolar parts, which can be as large, and isn't given as a value. In our tests on two oxides, with parallel spins, it was 0.9 and 2.9 times the measured one.", "The isomer shift is against Ru metal, from the density at the nucleus by a straight line that is fitted to the measured shifts of 11 sites. Four of those are complex ions, which we calculated in salts of our own choice. We haven't compared this nucleus's calculated couplings with measured ones.", "The gradients are those of the magnetic state, whose order, uneven filling of the orbitals or slight distortion can give a site a gradient or an asymmetry that the structure's symmetry forbids.", "The remaining notes are on the crystal's structure and ground state.", "r²SCAN can give a metal moments that are too large, or that the real one lacks, and can choose the wrong order."], "structure": {"cell": {"a": 4.222, "c": 2.973}, "sites": [["Ru", "2e", 0, 0.5, 0.5], ["Mn", "1a", 0, 0, 0], ["Al", "1c", 0.5, 0.5, 0]], "relaxed_in": "r²SCAN", "starting_structure": "a calculated one from the Open Quantum Materials Database"}, "values": {"sites": {"Ru": {"isomer_shift_mm_per_s": -0.25, "quadrupole_coupling_mm_per_s": 0.22, "Vzz_1e21_V_per_m2": 2.84, "asymmetry": 0.5, "Vzz_axis": "at right angles to c", "contact_hyperfine_field_T": null}}}, "ground_state": {"method": "r²SCAN", "program": "dft", "energy_above_hull_meV_per_atom": 24, "magnetic_order": "antiferromagnetic"}, "notes_on_the_results": {"notes": ["At Ru the calculation gives a contact hyperfine field of zero.", "By Löwdin's projections, Ru's d orbitals hold 7.53 electrons, and dxy + dx²−y² − (dxz + dyz)/2 − dz² is +0.12, with z along the axis of Vzz. These counts move charge from anions to cations, so they compare only between sites with like neighbours, and to about 0.03 electron. A positive imbalance makes Vzz more positive, but uneven p orbitals, which aren't counted, often outweigh it.", "The remaining notes are on the crystal's structure and ground state.", "The crystal lies 24 meV per atom above another structure of this formula, one from the Materials Project in space group Fm-3m."]}, "run_times": {"this_property": ["r²SCAN single point with electric field gradients, 2 runs (8 atoms, spin-polarised): 15 s (1,944 k-points) and 32 s (16×16×16 k-mesh) on 16 vCPUs (Intel Xeon).", "r²SCAN single point (8 atoms, 2,048 k-points, spin-polarised): 24 s on 16 vCPUs (Intel Xeon).", "Together these used 19 vCPU-minutes."]}}